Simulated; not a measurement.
{"formula": "ZrAgAu2", "space_group": "Pmmn", "property": "Bader charges", "method": {"name": "r²SCAN, with Bader's analysis of the density", "program": "our DFT code", "known_error": "In our tests on over 100 crystals, our DFT code's and VASP's mean charges of an element differed by 0.01 e in the median, and by about 0.3 e at most, in perchlorates, where our DFT code's match a calculation with all the electrons."}, "notes": ["A Bader charge is not an oxidation state: in a salt it's usually smaller, and in an alloy it also counts how the atoms share the space.", "Our own script averages the atoms' charges, and gives any maximum of the density on a bond between two like atoms of a non-metal or metalloid to those atoms.", "Electrons between the atoms, as in an electride, count as an atom's unless the density has a maximum there.", "The values leave out spin–orbit coupling."], "values": {"mean_charges_e": {"Zr": 1.83, "Ag": -0.11, "Au": -0.86}, "mean_basin_volumes_Å3": {"Zr": 13.4, "Ag": 16.9, "Au": 21.4}}, "structure": {"origin_choice": 2, "cell": {"a": 4.808, "b": 6.3, "c": 4.829}, "sites": [["Zr", "2a", 0.25, 0.25, 0.182], ["Ag", "2b", 0.25, 0.75, 0.1877], ["Au", "4e", 0.25, 0.5049, 0.6856]], "relaxed_in": "r²SCAN", "starting_structure": "a calculated one from the Alexandria database"}, "ground_state": {"method": "r²SCAN", "program": "our DFT code", "energy_above_hull_meV_per_atom": 37, "magnetic_order": "none"}, "run_times": {"this_property": ["Our DFT code, r²SCAN single point with Bader charges (8 atoms, 560 k-points): 33 s on 4 vCPUs (AMD EPYC)."]}}